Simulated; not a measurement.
{"material": "amorphous Y₀.₈B₀.₂O₁.₅ on GaN", "family": "amorphous insulators on GaN and silicon carbide", "design": {"channel": "GaN", "host": "Y", "guest": "B", "share": 0.2, "nitrogen": 0}, "what": "one periodic stack of amorphous Y₀.₈B₀.₂O₁.₅ and GaN(0001), with two interfaces", "formula": "Ga120Y35B9H18N120O75", "method": "Quenched from the melt with the learned potential PET-MAD, and partly relaxed in r²SCAN with the channel's inner planes held. The barriers use this stack's line-up, HSE06 edges for the channel, and dielectric-dependent PBE0 edges for the vibrating glass. The channel is two mirrored halves, whose backs are capped with hydrogen and face each other across a gap.", "check_against_measurements": {"summary": "Barriers for holes were compared with 18 photoemission values from three groups, mostly of simple oxides on GaN. A change of insulator within one group's values was 0.63 eV off, against 1.03 eV for predicting no change, but among the metal oxides alone it was hardly better than predicting no change. Barriers for electrons failed the same check (1.6 eV off, no better than no change), and oxynitrides, the interface's own dipole and the other properties are unchecked.", "properties": {"barrier for holes": {"bar": "missed, with an error in a change of 0.63 eV, where 0.5 was allowed and predicting no change gives 1.03", "least_change_taken_as_resolved": "0.65 eV"}}, "failed": {"barrier for electrons": "an error in a change of 1.63 eV, against a bar of 0.50 and 1.60 for predicting no change"}}, "known_limit": "Against 12 measured cases on GaN and SiC, ten of this method's conduction edges were within about 0.8 eV, as often high as low. MgO's was about 3 eV too low, and that of an oxide of Al and Ti 1.5 eV too high. So a change in the barrier for electrons between insulators was no better than predicting none.", "caveats": ["By our own rule, a cell is partly crystallised if its cations' strongest Bragg peak is over half a perfect crystal's. Glassy ones have 0.15 to 0.4 of it, and some lie between.", "The hybrid's gaps of these glasses can miss those of real films by about 2 eV either way. Silica's is 9.9 eV against a measured 8.9 (Afanas'ev and Stesmans, 2000), and MgO's barriers on GaN are 2.3 eV for holes and 0.1 for electrons, against a measured 1.2 and 2.8 (Supardan and colleagues, 2019)."], "quench_ps": 13.8, "partly_crystallised": false, "strongest_bragg_peak_of_the_cations": 0.266, "barriers_ev": {"electrons": 1.266, "holes": 1.677}, "r2scan_gap_at_one_k_point_ev": 2.141, "largest_force_left_ev_angstrom": 0.119, "structure_from_learned_potential": {"lattice_angstrom": [[9.567, 5.524, 0.0], [-9.567, 5.524, 0.0], [0.0, 0.0, 45.513]], "sites_fractional": [["Ga", 0.0038, 0.4952, 0.6173], ["Ga", 0.1652, 0.8286, 0.6185], ["Ga", 0.01, 0.0101, 0.6153], ["Ga", 0.1735, 0.3332, 0.6133], ["Ga", 0.3474, 0.6698, 0.6177], ["Ga", 0.3368, 0.1653, 0.6138], ["Ga", 0.5046, 0.5008, 0.6189], ["Ga", 0.6867, 0.8378, 0.6162], ["Ga", 0.4981, 0.9955, 0.6173], ["Ga", 0.6644, 0.3276, 0.6186], ["Ga", 0.8325, 0.66, 0.6176], ["Ga", 0.836, 0.1656, 0.617], ["N", 0.1732, 0.6655, 0.6041], ["N", 0.3311, 0.9942, 0.6024], ["N", 0.1738, 0.1677, 0.5995], ["N", 0.3406, 0.5023, 0.6024], ["N", 0.5129, 0.8361, 0.6033], ["N", 0.5037, 0.3345, 0.6029], ["N", 0.6698, 0.6628, 0.6022], ["N", 0.8437, 0.0065, 0.6012], ["N", 0.6665, 0.1636, 0.6032], ["N", 0.8351, 0.494, 0.6034], ["N", 0.0003, 0.8334, 0.6041], ["N", 0.0035, 0.3314, 0.6021], ["Ga", 0.1677, 0.6665, 0.5605], ["Ga", 0.3328, 0.9986, 0.5596], ["Ga", 0.1671, 0.1664, 0.558], ["Ga", 0.3354, 0.5011, 0.5596], ["Ga", 0.502, 0.8339, 0.5601], ["Ga", 0.5013, 0.3346, 0.5599], ["Ga", 0.6668, 0.6656, 0.5598], ["Ga", 0.8345, 0.0011, 0.559], ["Ga", 0.6665, 0.1665, 0.5602], ["Ga", 0.8332, 0.4988, 0.5603], ["Ga", 0.9999, 0.8331, 0.5603], ["Ga", 0.9998, 0.3329, 0.5594], ["N", 0.0, 0.5, 0.5453], ["N", 0.1667, 0.8333, 0.5453], ["N", 0.0, 0.0, 0.5453], ["N", 0.1667, 0.3333, 0.5453], ["N", 0.3333, 0.6667, 0.5453], ["N", 0.3333, 0.1667, 0.5453], ["N", 0.5, 0.5, 0.5453], ["N", 0.6667, 0.8333, 0.5453], ["N", 0.5, 0.0, 0.5453], ["N", 0.6667, 0.3333, 0.5453], ["N", 0.8333, 0.6667, 0.5453], ["N", 0.8333, 0.1667, 0.5453], ["Ga", 0.0, 0.5, 0.5023], ["Ga", 0.1667, 0.8333, 0.5023], ["Ga", 0.0, 0.0, 0.5023], ["Ga", 0.1667, 0.3333, 0.5023], ["Ga", 0.3333, 0.6667, 0.5023], ["Ga", 0.3333, 0.1667, 0.5023], ["Ga", 0.5, 0.5, 0.5023], ["Ga", 0.6667, 0.8333, 0.5023], ["Ga", 0.5, 0.0, 0.5023], ["Ga", 0.6667, 0.3333, 0.5023], ["Ga", 0.8333, 0.6667, 0.5023], ["Ga", 0.8333, 0.1667, 0.5023], ["N", 0.1667, 0.6667, 0.4883], ["N", 0.3333, 1.0, 0.4883], ["N", 0.1667, 0.1667, 0.4883], ["N", 0.3333, 0.5, 0.4883], ["N", 0.5, 0.8333, 0.4883], ["N", 0.5, 0.3333, 0.4883], ["N", 0.6667, 0.6667, 0.4883], ["N", 0.8333, 1.0, 0.4883], ["N", 0.6667, 0.1667, 0.4883], ["N", 0.8333, 0.5, 0.4883], ["N", 0.0, 0.8333, 0.4883], ["N", 1.0, 0.3333, 0.4883], ["Ga", 0.1667, 0.6667, 0.4453], ["Ga", 0.3333, 1.0, 0.4453], ["Ga", 0.1667, 0.1667, 0.4453], ["Ga", 0.3333, 0.5, 0.4453], ["Ga", 0.5, 0.8333, 0.4453], ["Ga", 0.5, 0.3333, 0.4453], ["Ga", 0.6667, 0.6667, 0.4453], ["Ga", 0.8333, 1.0, 0.4453], ["Ga", 0.6667, 0.1667, 0.4453], ["Ga", 0.8333, 0.5, 0.4453], ["Ga", 0.0, 0.8333, 0.4453], ["Ga", 1.0, 0.3333, 0.4453], ["N", 0.0, 0.5, 0.4312], ["N", 0.1667, 0.8333, 0.4312], ["N", 0.0, 0.0, 0.4312], ["N", 0.1667, 0.3333, 0.4312], ["N", 0.3333, 0.6667, 0.4312], ["N", 0.3333, 0.1667, 0.4312], ["N", 0.5, 0.5, 0.4312], ["N", 0.6667, 0.8333, 0.4312], ["N", 0.5, 0.0, 0.4312], ["N", 0.6667, 0.3333, 0.4312], ["N", 0.8333, 0.6667, 0.4312], ["N", 0.8333, 0.1667, 0.4312], ["Ga", 0.0, 0.5, 0.3882], ["Ga", 0.1667, 0.8333, 0.3882], ["Ga", 0.0, 0.0, 0.3882], ["Ga", 0.1667, 0.3333, 0.3882], ["Ga", 0.3333, 0.6667, 0.3882], ["Ga", 0.3333, 0.1667, 0.3882], ["Ga", 0.5, 0.5, 0.3882], ["Ga", 0.6667, 0.8333, 0.3882], ["Ga", 0.5, 0.0, 0.3882], ["Ga", 0.6667, 0.3333, 0.3882], ["Ga", 0.8333, 0.6667, 0.3882], ["Ga", 0.8333, 0.1667, 0.3882], ["N", 0.1667, 0.6667, 0.3742], ["N", 0.3333, 1.0, 0.3742], ["N", 0.1667, 0.1667, 0.3742], ["N", 0.3333, 0.5, 0.3742], ["N", 0.5, 0.8333, 0.3742], ["N", 0.5, 0.3333, 0.3742], ["N", 0.6667, 0.6667, 0.3742], ["N", 0.8333, 1.0, 0.3742], ["N", 0.6667, 0.1667, 0.3742], ["N", 0.8333, 0.5, 0.3742], ["N", 0.0, 0.8333, 0.3742], ["N", 1.0, 0.3333, 0.3742], ["H", 0.3333, 1.0, 0.3517], ["H", 0.1667, 0.1667, 0.3517], ["H", 0.3333, 0.5, 0.3517], ["H", 0.5, 0.8333, 0.3517], ["H", 0.6667, 0.6667, 0.3517], ["H", 0.6667, 0.1667, 0.3517], ["H", 0.8333, 0.5, 0.3517], ["H", 0.0, 0.8333, 0.3517], ["H", 1.0, 0.3333, 0.3517], ["Ga", 0.0002, 0.4963, 0.9993], ["Ga", 0.162, 0.8371, 0.9982], ["Ga", 0.9933, 0.994, 0.0015], ["Ga", 0.1653, 0.324, 0.997], ["Ga", 0.3273, 0.6705, 0.999], ["Ga", 0.3381, 0.1686, 0.9988], ["Ga", 0.5025, 0.4997, 0.9984], ["Ga", 0.6613, 0.8305, 0.002], ["Ga", 0.5029, 0.0026, 0.0002], ["Ga", 0.6674, 0.3305, 0.0025], ["Ga", 0.8354, 0.6593, 0.002], ["Ga", 0.8293, 0.1653, 0.0028], ["N", 0.1617, 0.6687, 0.0133], ["N", 0.3342, 0.0003, 0.013], ["N", 0.1667, 0.1613, 0.0135], ["N", 0.331, 0.4991, 0.011], ["N", 0.4959, 0.833, 0.0145], ["N", 0.501, 0.335, 0.0141], ["N", 0.6671, 0.6646, 0.014], ["N", 0.8287, 0.998, 0.0149], ["N", 0.6642, 0.1644, 0.0165], ["N", 0.8345, 0.4937, 0.0153], ["N", 0.9972, 0.8305, 0.0152], ["N", 0.0025, 0.3298, 0.0136], ["Ga", 0.1659, 0.6674, 0.0563], ["Ga", 0.3333, 0.0, 0.0563], ["Ga", 0.1672, 0.1666, 0.0565], ["Ga", 0.3328, 0.4997, 0.0556], ["Ga", 0.4991, 0.8335, 0.0572], ["Ga", 0.4997, 0.3336, 0.057], ["Ga", 0.6666, 0.6659, 0.057], ["Ga", 0.833, 0.9997, 0.0577], ["Ga", 0.6659, 0.166, 0.0583], ["Ga", 0.8341, 0.4991, 0.0576], ["Ga", 0.0005, 0.8331, 0.0574], ["Ga", 0.0014, 0.3335, 0.0567], ["N", 0.0, 0.5, 0.0711], ["N", 0.1667, 0.8333, 0.0711], ["N", 0.0, 0.0, 0.0711], ["N", 0.1667, 0.3333, 0.0711], ["N", 0.3333, 0.6667, 0.0711], ["N", 0.3333, 0.1667, 0.0711], ["N", 0.5, 0.5, 0.0711], ["N", 0.6667, 0.8333, 0.0711], ["N", 0.5, 0.0, 0.0711], ["N", 0.6667, 0.3333, 0.0711], ["N", 0.8333, 0.6667, 0.0711], ["N", 0.8333, 0.1667, 0.0711], ["Ga", 0.0, 0.5, 0.1141], ["Ga", 0.1667, 0.8333, 0.1141], ["Ga", 0.0, 0.0, 0.1141], ["Ga", 0.1667, 0.3333, 0.1141], ["Ga", 0.3333, 0.6667, 0.1141], ["Ga", 0.3333, 0.1667, 0.1141], ["Ga", 0.5, 0.5, 0.1141], ["Ga", 0.6667, 0.8333, 0.1141], ["Ga", 0.5, 0.0, 0.1141], ["Ga", 0.6667, 0.3333, 0.1141], ["Ga", 0.8333, 0.6667, 0.1141], ["Ga", 0.8333, 0.1667, 0.1141], ["N", 0.1667, 0.6667, 0.1282], ["N", 0.3333, 1.0, 0.1282], ["N", 0.1667, 0.1667, 0.1282], ["N", 0.3333, 0.5, 0.1282], ["N", 0.5, 0.8333, 0.1282], ["N", 0.5, 0.3333, 0.1282], ["N", 0.6667, 0.6667, 0.1282], ["N", 0.8333, 1.0, 0.1282], ["N", 0.6667, 0.1667, 0.1282], ["N", 0.8333, 0.5, 0.1282], ["N", 0.0, 0.8333, 0.1282], ["N", 1.0, 0.3333, 0.1282], ["Ga", 0.1667, 0.6667, 0.1712], ["Ga", 0.3333, 1.0, 0.1712], ["Ga", 0.1667, 0.1667, 0.1712], ["Ga", 0.3333, 0.5, 0.1712], ["Ga", 0.5, 0.8333, 0.1712], ["Ga", 0.5, 0.3333, 0.1712], ["Ga", 0.6667, 0.6667, 0.1712], ["Ga", 0.8333, 1.0, 0.1712], ["Ga", 0.6667, 0.1667, 0.1712], ["Ga", 0.8333, 0.5, 0.1712], ["Ga", 0.0, 0.8333, 0.1712], ["Ga", 1.0, 0.3333, 0.1712], ["N", 0.0, 0.5, 0.1853], ["N", 0.1667, 0.8333, 0.1853], ["N", 0.0, 0.0, 0.1853], ["N", 0.1667, 0.3333, 0.1853], ["N", 0.3333, 0.6667, 0.1853], ["N", 0.3333, 0.1667, 0.1853], ["N", 0.5, 0.5, 0.1853], ["N", 0.6667, 0.8333, 0.1853], ["N", 0.5, 0.0, 0.1853], ["N", 0.6667, 0.3333, 0.1853], ["N", 0.8333, 0.6667, 0.1853], ["N", 0.8333, 0.1667, 0.1853], ["Ga", 0.0, 0.5, 0.2283], ["Ga", 0.1667, 0.8333, 0.2283], ["Ga", 0.0, 0.0, 0.2283], ["Ga", 0.1667, 0.3333, 0.2283], ["Ga", 0.3333, 0.6667, 0.2283], ["Ga", 0.3333, 0.1667, 0.2283], ["Ga", 0.5, 0.5, 0.2283], ["Ga", 0.6667, 0.8333, 0.2283], ["Ga", 0.5, 0.0, 0.2283], ["Ga", 0.6667, 0.3333, 0.2283], ["Ga", 0.8333, 0.6667, 0.2283], ["Ga", 0.8333, 0.1667, 0.2283], ["N", 0.1667, 0.6667, 0.2423], ["N", 0.3333, 1.0, 0.2423], ["N", 0.1667, 0.1667, 0.2423], ["N", 0.3333, 0.5, 0.2423], ["N", 0.5, 0.8333, 0.2423], ["N", 0.5, 0.3333, 0.2423], ["N", 0.6667, 0.6667, 0.2423], ["N", 0.8333, 1.0, 0.2423], ["N", 0.6667, 0.1667, 0.2423], ["N", 0.8333, 0.5, 0.2423], ["N", 0.0, 0.8333, 0.2423], ["N", 1.0, 0.3333, 0.2423], ["H", 0.3333, 1.0, 0.2647], ["H", 0.1667, 0.1667, 0.2647], ["H", 0.3333, 0.5, 0.2647], ["H", 0.5, 0.8333, 0.2647], ["H", 0.6667, 0.6667, 0.2647], ["H", 0.6667, 0.1667, 0.2647], ["H", 0.8333, 0.5, 0.2647], ["H", 0.0, 0.8333, 0.2647], ["H", 1.0, 0.3333, 0.2647], ["O", 0.0686, 0.0643, 0.8841], ["O", 0.339, 0.7676, 0.8453], ["O", 0.4842, 0.1501, 0.7116], ["Y", 0.4691, 0.2817, 0.8296], ["B", 0.3718, 0.093, 0.879], ["Y", 0.0275, 0.1467, 0.8331], ["O", 0.692, 0.7573, 0.7704], ["O", 0.619, 0.689, 0.8361], ["Y", 0.1191, 0.7939, 0.7508], ["O", 0.8255, 0.2921, 0.7099], ["O", 0.3996, 0.5664, 0.8581], ["O", 0.6064, 0.9809, 0.7681], ["B", 0.1697, 0.0495, 0.803], ["B", 0.9877, 0.3701, 0.8405], ["O", 0.6869, 0.421, 0.8437], ["O", 0.5178, 0.1664, 0.7991], ["O", 0.6436, 0.3114, 0.6596], ["Y", 0.5525, 0.8286, 0.8622], ["Y", 0.0796, 0.8636, 0.868], ["O", 0.3543, 0.1885, 0.958], ["O", 0.4975, 0.2125, 0.8811], ["O", 0.3207, 0.5981, 0.7764], ["O", 0.6466, 0.7376, 0.9038], ["O", 0.1344, 0.4638, 0.7113], ["Y", 0.47, 0.3415, 0.6893], ["O", 0.2174, 0.2133, 0.6952], ["O", 0.0077, 0.4794, 0.9594], ["B", 0.6701, 0.1835, 0.9511], ["B", 0.1945, 0.1857, 0.6638], ["Y", 0.851, 0.5253, 0.8065], ["O", 0.4892, 0.6322, 0.7257], ["O", 0.0606, 0.0552, 0.6565], ["O", 0.9593, 0.6037, 0.7244], ["Y", 0.4554, 0.6387, 0.9343], ["O", 0.1445, 0.2772, 0.9569], ["O", 0.9647, 0.9707, 0.9615], ["Y", 0.9591, 0.5941, 0.9256], ["Y", 0.6498, 0.1154, 0.6847], ["Y", 0.0169, 0.2699, 0.6863], ["O", 0.9832, 0.1601, 0.7335], ["O", 0.1522, 0.7283, 0.8974], ["O", 0.7946, 0.1683, 0.9622], ["Y", 0.1853, 0.5834, 0.8687], ["Y", 0.4501, 0.8022, 0.7425], ["B", 0.3786, 0.4868, 0.8839], ["O", 0.5204, 0.5053, 0.9573], ["O", 0.8894, 0.07, 0.9108], ["O", 0.1999, 0.0018, 0.7782], ["O", 0.5922, 0.0081, 0.8379], ["O", 0.2839, 0.8077, 0.7169], ["O", 0.5173, 0.5131, 0.6595], ["O", 0.1614, 0.8715, 0.9583], ["O", 0.8321, 0.1597, 0.6573], ["Y", 0.6744, 0.9766, 0.9288], ["Y", 0.9435, 0.849, 0.6777], ["O", 0.2875, 0.0286, 0.9032], ["O", 0.284, 0.4932, 0.9023], ["Y", 0.7812, 0.9616, 0.7432], ["O", 0.3337, 0.7077, 0.9592], ["O", 0.3193, 0.0386, 0.8514], ["O", 0.9832, 0.4914, 0.8406], ["O", 0.3928, 0.3133, 0.7463], ["Y", 0.9765, 0.4122, 0.7442], ["Y", 0.8086, 0.7813, 0.9398], ["O", 0.1172, 0.941, 0.7176], ["Y", 0.7749, 0.6405, 0.7424], ["Y", 0.7519, 0.3136, 0.8772], ["Y", 0.3045, 0.9854, 0.6868], ["Y", 0.5748, 0.7201, 0.6821], ["O", 0.8478, 0.6391, 0.9622], ["O", 0.5398, 0.039, 0.9588], ["O", 0.4798, 0.8449, 0.9063], ["O", 0.8439, 0.6444, 0.6578], ["O", 0.8927, 0.7051, 0.8422], ["Y", 0.3938, 0.9432, 0.8157], ["Y", 0.7261, 0.13, 0.8013], ["Y", 0.4669, 0.5185, 0.7665], ["O", 0.8443, 0.9674, 0.8619], ["O", 0.8038, 0.3326, 0.778], ["O", 0.7396, 0.4718, 0.9059], ["Y", 0.5332, 0.3433, 0.9295], ["O", 0.2907, 0.7928, 0.7794], ["O", 0.3752, 0.6796, 0.6582], ["O", 0.8671, 0.2422, 0.8413], ["O", 0.8036, 0.8109, 0.7136], ["O", 0.9694, 0.4241, 0.8985], ["O", 0.4679, 0.9909, 0.6572], ["O", 0.0658, 0.9621, 0.8228], ["O", 0.6191, 0.9247, 0.7092], ["Y", 0.8314, 0.8207, 0.8082], ["O", 0.878, 0.044, 0.7971], ["O", 0.6872, 0.1857, 0.9193], ["O", 0.0881, 0.5723, 0.7803], ["O", 0.146, 0.8127, 0.6597], ["O", 0.9264, 0.7226, 0.7795], ["B", 0.9282, 0.0275, 0.8858], ["O", 0.1127, 0.3738, 0.8435], ["Y", 0.5824, 0.2785, 0.7533], ["Y", 0.1748, 0.143, 0.7399], ["B", 0.4889, 0.5717, 0.8347], ["Y", 0.1544, 0.0828, 0.9364], ["O", 0.1847, 0.3055, 0.6529], ["Y", 0.3175, 0.8684, 0.9303], ["Y", 0.9875, 0.3037, 0.9338], ["O", 0.4447, 0.465, 0.8166], ["O", 0.0081, 0.4762, 0.6581], ["O", 0.6633, 0.2999, 0.9621], ["O", 0.9209, 0.7646, 0.9026], ["O", 0.7523, 0.844, 0.6538], ["O", 0.6521, 0.4779, 0.7781], ["B", 0.2304, 0.6453, 0.7805], ["Y", 0.1922, 0.6398, 0.6822], ["O", 0.6442, 0.8182, 0.9613], ["Y", 0.8273, 0.471, 0.6837], ["Y", 0.7245, 0.6154, 0.8742], ["O", 0.3162, 0.1702, 0.6549], ["O", 0.4646, 0.4383, 0.8906], ["O", 0.6602, 0.4492, 0.7162], ["O", 0.2306, 0.1898, 0.8096]]}, "structure_after_r2scan": {"lattice_angstrom": [[9.567, 5.524, 0.0], [-9.567, 5.524, 0.0], [0.0, 0.0, 45.513]], "sites_fractional": [["Ga", 0.0013, 0.4961, 0.6173], ["Ga", 0.1634, 0.8305, 0.6182], ["Ga", 0.0084, 0.0112, 0.6148], ["Ga", 0.171, 0.3345, 0.6132], ["Ga", 0.3437, 0.6702, 0.6176], ["Ga", 0.335, 0.1675, 0.614], ["Ga", 0.5032, 0.5027, 0.6186], ["Ga", 0.6833, 0.8384, 0.6161], ["Ga", 0.4958, 0.9969, 0.6173], ["Ga", 0.6627, 0.3288, 0.6182], ["Ga", 0.8315, 0.6623, 0.6171], ["Ga", 0.8337, 0.1664, 0.6172], ["N", 0.1706, 0.6666, 0.6041], ["N", 0.3295, 0.9965, 0.6024], ["N", 0.1723, 0.1695, 0.5995], ["N", 0.3385, 0.5034, 0.6024], ["N", 0.5098, 0.8368, 0.6034], ["N", 0.502, 0.3359, 0.6028], ["N", 0.6684, 0.6645, 0.6021], ["N", 0.8416, 0.0072, 0.6014], ["N", 0.6647, 0.1644, 0.6032], ["N", 0.8335, 0.4956, 0.6034], ["N", 0.9991, 0.8351, 0.6037], ["N", 0.0011, 0.3323, 0.6022], ["Ga", 0.1674, 0.6666, 0.5604], ["Ga", 0.3326, 0.999, 0.5596], ["Ga", 0.1672, 0.1667, 0.5579], ["Ga", 0.3351, 0.5013, 0.5596], ["Ga", 0.5016, 0.8341, 0.5602], ["Ga", 0.5011, 0.3348, 0.5598], ["Ga", 0.6666, 0.6659, 0.5597], ["Ga", 0.8343, 0.0013, 0.5591], ["Ga", 0.6663, 0.1665, 0.5602], ["Ga", 0.8331, 0.499, 0.5602], ["Ga", 0.9998, 0.8334, 0.5601], ["Ga", 0.9994, 0.333, 0.5595], ["N", 0.0, 0.5, 0.5453], ["N", 0.1667, 0.8333, 0.5453], ["N", 0.0, 0.0, 0.5453], ["N", 0.1667, 0.3333, 0.5453], ["N", 0.3333, 0.6667, 0.5453], ["N", 0.3333, 0.1667, 0.5453], ["N", 0.5, 0.5, 0.5453], ["N", 0.6667, 0.8333, 0.5453], ["N", 0.5, 0.0, 0.5453], ["N", 0.6667, 0.3333, 0.5453], ["N", 0.8333, 0.6667, 0.5453], ["N", 0.8333, 0.1667, 0.5453], ["Ga", 0.0, 0.5, 0.5023], ["Ga", 0.1667, 0.8333, 0.5023], ["Ga", 0.0, 0.0, 0.5023], ["Ga", 0.1667, 0.3333, 0.5023], ["Ga", 0.3333, 0.6667, 0.5023], ["Ga", 0.3333, 0.1667, 0.5023], ["Ga", 0.5, 0.5, 0.5023], ["Ga", 0.6667, 0.8333, 0.5023], ["Ga", 0.5, 0.0, 0.5023], ["Ga", 0.6667, 0.3333, 0.5023], ["Ga", 0.8333, 0.6667, 0.5023], ["Ga", 0.8333, 0.1667, 0.5023], ["N", 0.1667, 0.6667, 0.4883], ["N", 0.3333, 1.0, 0.4883], ["N", 0.1667, 0.1667, 0.4883], ["N", 0.3333, 0.5, 0.4883], ["N", 0.5, 0.8333, 0.4883], ["N", 0.5, 0.3333, 0.4883], ["N", 0.6667, 0.6667, 0.4883], ["N", 0.8333, 1.0, 0.4883], ["N", 0.6667, 0.1667, 0.4883], ["N", 0.8333, 0.5, 0.4883], ["N", 0.0, 0.8333, 0.4883], ["N", 1.0, 0.3333, 0.4883], ["Ga", 0.1667, 0.6667, 0.4453], ["Ga", 0.3333, 1.0, 0.4453], ["Ga", 0.1667, 0.1667, 0.4453], ["Ga", 0.3333, 0.5, 0.4453], ["Ga", 0.5, 0.8333, 0.4453], ["Ga", 0.5, 0.3333, 0.4453], ["Ga", 0.6667, 0.6667, 0.4453], ["Ga", 0.8333, 1.0, 0.4453], ["Ga", 0.6667, 0.1667, 0.4453], ["Ga", 0.8333, 0.5, 0.4453], ["Ga", 0.0, 0.8333, 0.4453], ["Ga", 1.0, 0.3333, 0.4453], ["N", 0.0, 0.5, 0.4312], ["N", 0.1667, 0.8333, 0.4312], ["N", 0.0, 0.0, 0.4312], ["N", 0.1667, 0.3333, 0.4312], ["N", 0.3333, 0.6667, 0.4312], ["N", 0.3333, 0.1667, 0.4312], ["N", 0.5, 0.5, 0.4312], ["N", 0.6667, 0.8333, 0.4312], ["N", 0.5, 0.0, 0.4312], ["N", 0.6667, 0.3333, 0.4312], ["N", 0.8333, 0.6667, 0.4312], ["N", 0.8333, 0.1667, 0.4312], ["Ga", 0.0, 0.5, 0.3882], ["Ga", 0.1667, 0.8333, 0.3882], ["Ga", 0.0, 0.0, 0.3882], ["Ga", 0.1667, 0.3333, 0.3882], ["Ga", 0.3333, 0.6667, 0.3882], ["Ga", 0.3333, 0.1667, 0.3882], ["Ga", 0.5, 0.5, 0.3882], ["Ga", 0.6667, 0.8333, 0.3882], ["Ga", 0.5, 0.0, 0.3882], ["Ga", 0.6667, 0.3333, 0.3882], ["Ga", 0.8333, 0.6667, 0.3882], ["Ga", 0.8333, 0.1667, 0.3882], ["N", 0.1667, 0.6667, 0.3742], ["N", 0.3333, 1.0, 0.3742], ["N", 0.1667, 0.1667, 0.3742], ["N", 0.3333, 0.5, 0.3742], ["N", 0.5, 0.8333, 0.3742], ["N", 0.5, 0.3333, 0.3742], ["N", 0.6667, 0.6667, 0.3742], ["N", 0.8333, 1.0, 0.3742], ["N", 0.6667, 0.1667, 0.3742], ["N", 0.8333, 0.5, 0.3742], ["N", 0.0, 0.8333, 0.3742], ["N", 1.0, 0.3333, 0.3742], ["H", 0.3333, 1.0, 0.3517], ["H", 0.1667, 0.1667, 0.3517], ["H", 0.3333, 0.5, 0.3517], ["H", 0.5, 0.8333, 0.3517], ["H", 0.6667, 0.6667, 0.3517], ["H", 0.6667, 0.1667, 0.3517], ["H", 0.8333, 0.5, 0.3517], ["H", 0.0, 0.8333, 0.3517], ["H", 1.0, 0.3333, 0.3517], ["Ga", 0.9982, 0.4983, 0.0003], ["Ga", 0.1566, 0.8279, 0.9981], ["Ga", 0.0001, 0.9987, 0.0018], ["Ga", 0.1639, 0.3295, 0.9975], ["Ga", 0.328, 0.6734, 0.9989], ["Ga", 0.3348, 0.1689, 0.9975], ["Ga", 0.4992, 0.5008, 0.9989], ["Ga", 0.6615, 0.833, 0.002], ["Ga", 0.5013, 0.0034, 0.9996], ["Ga", 0.6658, 0.3319, 0.0024], ["Ga", 0.831, 0.6615, 0.0011], ["Ga", 0.8272, 0.1655, 0.0029], ["N", 0.1619, 0.6663, 0.0142], ["N", 0.3299, 0.9984, 0.0116], ["N", 0.1688, 0.1675, 0.0135], ["N", 0.3298, 0.5018, 0.0115], ["N", 0.4969, 0.8363, 0.0145], ["N", 0.4984, 0.3345, 0.0136], ["N", 0.6643, 0.6661, 0.0142], ["N", 0.8317, 0.9999, 0.0143], ["N", 0.6619, 0.1651, 0.0163], ["N", 0.832, 0.4969, 0.015], ["N", 0.996, 0.8306, 0.0149], ["N", 0.9995, 0.3307, 0.0138], ["Ga", 0.1663, 0.6671, 0.0568], ["Ga", 0.3326, 0.9998, 0.0558], ["Ga", 0.1678, 0.1676, 0.0565], ["Ga", 0.3325, 0.5003, 0.0557], ["Ga", 0.4991, 0.8339, 0.0572], ["Ga", 0.4991, 0.3334, 0.0567], ["Ga", 0.6663, 0.6661, 0.057], ["Ga", 0.8334, 0.9999, 0.0574], ["Ga", 0.6655, 0.166, 0.0583], ["Ga", 0.8337, 0.4998, 0.0575], ["Ga", 0.0, 0.8327, 0.0573], ["Ga", 0.001, 0.3336, 0.0568], ["N", 0.0, 0.5, 0.0711], ["N", 0.1667, 0.8333, 0.0711], ["N", 0.0, 0.0, 0.0711], ["N", 0.1667, 0.3333, 0.0711], ["N", 0.3333, 0.6667, 0.0711], ["N", 0.3333, 0.1667, 0.0711], ["N", 0.5, 0.5, 0.0711], ["N", 0.6667, 0.8333, 0.0711], ["N", 0.5, 0.0, 0.0711], ["N", 0.6667, 0.3333, 0.0711], ["N", 0.8333, 0.6667, 0.0711], ["N", 0.8333, 0.1667, 0.0711], ["Ga", 0.0, 0.5, 0.1141], ["Ga", 0.1667, 0.8333, 0.1141], ["Ga", 0.0, 0.0, 0.1141], ["Ga", 0.1667, 0.3333, 0.1141], ["Ga", 0.3333, 0.6667, 0.1141], ["Ga", 0.3333, 0.1667, 0.1141], ["Ga", 0.5, 0.5, 0.1141], ["Ga", 0.6667, 0.8333, 0.1141], ["Ga", 0.5, 0.0, 0.1141], ["Ga", 0.6667, 0.3333, 0.1141], ["Ga", 0.8333, 0.6667, 0.1141], ["Ga", 0.8333, 0.1667, 0.1141], ["N", 0.1667, 0.6667, 0.1282], ["N", 0.3333, 1.0, 0.1282], ["N", 0.1667, 0.1667, 0.1282], ["N", 0.3333, 0.5, 0.1282], ["N", 0.5, 0.8333, 0.1282], ["N", 0.5, 0.3333, 0.1282], ["N", 0.6667, 0.6667, 0.1282], ["N", 0.8333, 1.0, 0.1282], ["N", 0.6667, 0.1667, 0.1282], ["N", 0.8333, 0.5, 0.1282], ["N", 0.0, 0.8333, 0.1282], ["N", 1.0, 0.3333, 0.1282], ["Ga", 0.1667, 0.6667, 0.1712], ["Ga", 0.3333, 1.0, 0.1712], ["Ga", 0.1667, 0.1667, 0.1712], ["Ga", 0.3333, 0.5, 0.1712], ["Ga", 0.5, 0.8333, 0.1712], ["Ga", 0.5, 0.3333, 0.1712], ["Ga", 0.6667, 0.6667, 0.1712], ["Ga", 0.8333, 1.0, 0.1712], ["Ga", 0.6667, 0.1667, 0.1712], ["Ga", 0.8333, 0.5, 0.1712], ["Ga", 0.0, 0.8333, 0.1712], ["Ga", 1.0, 0.3333, 0.1712], ["N", 0.0, 0.5, 0.1853], ["N", 0.1667, 0.8333, 0.1853], ["N", 0.0, 0.0, 0.1853], ["N", 0.1667, 0.3333, 0.1853], ["N", 0.3333, 0.6667, 0.1853], ["N", 0.3333, 0.1667, 0.1853], ["N", 0.5, 0.5, 0.1853], ["N", 0.6667, 0.8333, 0.1853], ["N", 0.5, 0.0, 0.1853], ["N", 0.6667, 0.3333, 0.1853], ["N", 0.8333, 0.6667, 0.1853], ["N", 0.8333, 0.1667, 0.1853], ["Ga", 0.0, 0.5, 0.2283], ["Ga", 0.1667, 0.8333, 0.2283], ["Ga", 0.0, 0.0, 0.2283], ["Ga", 0.1667, 0.3333, 0.2283], ["Ga", 0.3333, 0.6667, 0.2283], ["Ga", 0.3333, 0.1667, 0.2283], ["Ga", 0.5, 0.5, 0.2283], ["Ga", 0.6667, 0.8333, 0.2283], ["Ga", 0.5, 0.0, 0.2283], ["Ga", 0.6667, 0.3333, 0.2283], ["Ga", 0.8333, 0.6667, 0.2283], ["Ga", 0.8333, 0.1667, 0.2283], ["N", 0.1667, 0.6667, 0.2423], ["N", 0.3333, 1.0, 0.2423], ["N", 0.1667, 0.1667, 0.2423], ["N", 0.3333, 0.5, 0.2423], ["N", 0.5, 0.8333, 0.2423], ["N", 0.5, 0.3333, 0.2423], ["N", 0.6667, 0.6667, 0.2423], ["N", 0.8333, 1.0, 0.2423], ["N", 0.6667, 0.1667, 0.2423], ["N", 0.8333, 0.5, 0.2423], ["N", 0.0, 0.8333, 0.2423], ["N", 1.0, 0.3333, 0.2423], ["H", 0.3333, 1.0, 0.2647], ["H", 0.1667, 0.1667, 0.2647], ["H", 0.3333, 0.5, 0.2647], ["H", 0.5, 0.8333, 0.2647], ["H", 0.6667, 0.6667, 0.2647], ["H", 0.6667, 0.1667, 0.2647], ["H", 0.8333, 0.5, 0.2647], ["H", 0.0, 0.8333, 0.2647], ["H", 1.0, 0.3333, 0.2647], ["O", 0.0636, 0.088, 0.8808], ["O", 0.3252, 0.7808, 0.8447], ["O", 0.4792, 0.1574, 0.711], ["Y", 0.4647, 0.2945, 0.8288], ["B", 0.3647, 0.1083, 0.8792], ["Y", 0.0186, 0.16, 0.833], ["O", 0.6791, 0.7667, 0.7702], ["O", 0.6108, 0.7037, 0.8364], ["Y", 0.1096, 0.7981, 0.7506], ["O", 0.8189, 0.298, 0.7101], ["O", 0.3928, 0.5804, 0.8587], ["O", 0.6005, 0.9947, 0.7666], ["B", 0.1588, 0.059, 0.8027], ["B", 0.981, 0.386, 0.8397], ["O", 0.6794, 0.4322, 0.8436], ["O", 0.5091, 0.177, 0.7981], ["O", 0.6415, 0.3144, 0.659], ["Y", 0.5385, 0.8418, 0.8611], ["Y", 0.0773, 0.8777, 0.8676], ["O", 0.3435, 0.1855, 0.9565], ["O", 0.4917, 0.2253, 0.8827], ["O", 0.3112, 0.6045, 0.7775], ["O", 0.6493, 0.7579, 0.9048], ["O", 0.1271, 0.4703, 0.7119], ["Y", 0.4597, 0.3461, 0.6897], ["O", 0.2092, 0.2142, 0.6952], ["O", 0.9931, 0.4851, 0.9603], ["B", 0.6679, 0.1869, 0.951], ["B", 0.1876, 0.1866, 0.6638], ["Y", 0.8409, 0.5351, 0.8065], ["O", 0.4799, 0.632, 0.726], ["O", 0.0566, 0.0549, 0.656], ["O", 0.9495, 0.61, 0.7243], ["Y", 0.4572, 0.6469, 0.9344], ["O", 0.1398, 0.2976, 0.9566], ["O", 0.9986, 0.9868, 0.9615], ["Y", 0.9655, 0.6182, 0.9278], ["Y", 0.6445, 0.1209, 0.6846], ["Y", 0.0128, 0.2767, 0.6866], ["O", 0.9764, 0.1611, 0.7326], ["O", 0.1487, 0.745, 0.8965], ["O", 0.7886, 0.1693, 0.9626], ["Y", 0.1768, 0.595, 0.8695], ["Y", 0.4441, 0.8066, 0.743], ["B", 0.3723, 0.5017, 0.8847], ["O", 0.5039, 0.5029, 0.9578], ["O", 0.8984, 0.0734, 0.9152], ["O", 0.1907, 0.0055, 0.7788], ["O", 0.5789, 0.018, 0.8362], ["O", 0.2778, 0.8118, 0.717], ["O", 0.5131, 0.5165, 0.6592], ["O", 0.1342, 0.8124, 0.9578], ["O", 0.828, 0.1633, 0.6575], ["Y", 0.6685, 0.9807, 0.9271], ["Y", 0.9358, 0.8524, 0.6779], ["O", 0.274, 0.0391, 0.9021], ["O", 0.2756, 0.5042, 0.9028], ["Y", 0.773, 0.9697, 0.7425], ["O", 0.3404, 0.7171, 0.9594], ["O", 0.3165, 0.0609, 0.8507], ["O", 0.9758, 0.5069, 0.841], ["O", 0.3846, 0.3179, 0.7454], ["Y", 0.968, 0.4239, 0.744], ["Y", 0.8239, 0.8125, 0.9396], ["O", 0.1104, 0.9449, 0.7174], ["Y", 0.7609, 0.6466, 0.7423], ["Y", 0.7517, 0.3332, 0.8773], ["Y", 0.2993, 0.9897, 0.6867], ["Y", 0.5661, 0.7224, 0.6823], ["O", 0.8255, 0.6456, 0.961], ["O", 0.5361, 0.0435, 0.9576], ["O", 0.4702, 0.8538, 0.9055], ["O", 0.8435, 0.6506, 0.6573], ["O", 0.8831, 0.7186, 0.842], ["Y", 0.3804, 0.9559, 0.8145], ["Y", 0.717, 0.1406, 0.8006], ["Y", 0.4522, 0.5189, 0.7669], ["O", 0.8274, 0.993, 0.8648], ["O", 0.7948, 0.344, 0.7777], ["O", 0.7373, 0.4863, 0.9059], ["Y", 0.5351, 0.3563, 0.9301], ["O", 0.2852, 0.8015, 0.779], ["O", 0.3669, 0.6804, 0.6582], ["O", 0.8593, 0.2584, 0.8402], ["O", 0.7942, 0.816, 0.7135], ["O", 0.9688, 0.4412, 0.8986], ["O", 0.4642, 0.9959, 0.657], ["O", 0.0555, 0.9737, 0.8227], ["O", 0.6082, 0.9252, 0.7088], ["Y", 0.8205, 0.8297, 0.8075], ["O", 0.8678, 0.0527, 0.7972], ["O", 0.6955, 0.1965, 0.919], ["O", 0.08, 0.5838, 0.7802], ["O", 0.1448, 0.8169, 0.6593], ["O", 0.9145, 0.7309, 0.779], ["B", 0.9233, 0.0451, 0.8867], ["O", 0.1055, 0.3887, 0.842], ["Y", 0.5762, 0.2856, 0.7525], ["Y", 0.1671, 0.1458, 0.7399], ["B", 0.482, 0.5849, 0.8355], ["Y", 0.1525, 0.1284, 0.9325], ["O", 0.1764, 0.3056, 0.6528], ["Y", 0.3131, 0.8829, 0.9305], ["Y", 0.9732, 0.3166, 0.9343], ["O", 0.438, 0.4767, 0.8178], ["O", 0.0029, 0.4792, 0.6582], ["O", 0.6573, 0.3018, 0.9618], ["O", 0.92, 0.782, 0.9017], ["O", 0.7433, 0.8441, 0.654], ["O", 0.6386, 0.4839, 0.7783], ["B", 0.2227, 0.6542, 0.7811], ["Y", 0.1859, 0.6455, 0.6821], ["O", 0.6513, 0.8321, 0.9611], ["Y", 0.8197, 0.4757, 0.6834], ["Y", 0.721, 0.6319, 0.8752], ["O", 0.3118, 0.1746, 0.6549], ["O", 0.4626, 0.4585, 0.892], ["O", 0.6529, 0.4556, 0.7158], ["O", 0.218, 0.2003, 0.8075]]}, "definitions": "The barrier for holes is the channel's valence edge less the insulator's, and that for electrons is the insulator's conduction edge less the channel's. By our own rule, the glass's valence edge passes over one filled level for every 20 anions, which in oxides usually puts it 0.2 to 0.7 eV under the highest, and with nitrogen can put it further. Its conduction edge passes over up to as many empty levels that are spread over fewer than ten atoms.", "run_times": ["r²SCAN and HSE06 on the channel's crystal (4 atoms): 11 s on 16 vCPUs (Intel Xeon).", "melt, quench and vibrations of the glass with PET-MAD, 6 runs (100 atoms): 907 to 968 s each on 4 vCPUs (Intel Xeon).", "r²SCAN relaxation of the glass in the DFT code, 6 runs (100 atoms): 92 to 464 s each on 16 vCPUs (AMD EPYC, Intel Xeon).", "levels of the glass in the DFT code, once with HSE06 and twice with dielectric-dependent PBE0, 6 runs (100 atoms): 196 to 310 s each on 16 vCPUs (AMD EPYC, Intel Xeon).", "melt and quench of the insulator on the channel with PET-MAD, 10 runs (287 atoms): 517 to 1,696 s each on 16 vCPUs (AMD EPYC, Intel Xeon).", "r²SCAN relaxation of the stack in the DFT code, 10 runs (377 atoms): 477 to 1,384 s each on 16 vCPUs (Intel Xeon)."]}